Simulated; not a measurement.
{"formula": "Ag7AsS6", "space_group": "P2_13", "property": "the gap and the moments in a hybrid functional", "method": {"name": "a hybrid functional, starting from the crystal as relaxed in r²SCAN", "program": "dft", "settings": {"hybrid": "r2SCANh"}, "run_in": "r²SCANh", "as_run": ["The DFT code calculated the crystal as relaxed in r²SCAN, with no atom moved, in r²SCANh, which has 10% exact exchange at every range, with the rest of exchange and correlation from r²SCAN."], "in_general": "Bands and any moments are made self-consistent in the hybrid from the ground state's magnetic order, with atoms held and without spin–orbit coupling. The less a crystal screens, the more exact exchange it needs. In our tests against 125 nonmagnetic solids' measured gaps, HSE06 was mostly nearer where PBE0 gave under 5 eV, which averaged 0.5 too wide. PBE0 was nearer above. Beyond 6.5 eV both fell short. The DFT code gives the levels and the moments, and our own scripts find the band edges among them."}, "notes": ["The DFT code calculated the crystal as relaxed in r²SCAN, with no atom moved, in r²SCANh, which has 10% exact exchange at every range, with the rest of exchange and correlation from r²SCAN."], "structure": {"cell": {"a": 10.51}, "sites": [["Ag", "4a", 0.349, 0.349, 0.349], ["Ag", "12b", 0.0126, 0.2792, 0.0097], ["Ag", "12b", 0.0742, 0.8998, 0.7353], ["As", "4a", 0.7482, 0.7482, 0.7482], ["S", "4a", 0.217, 0.217, 0.217], ["S", "4a", 0.4819, 0.4819, 0.4819], ["S", "4a", 0.8691, 0.8691, 0.8691], ["S", "12b", 0.1294, 0.1219, 0.8631]], "relaxed_in": "r²SCAN", "starting_structure": "a measured one from the Crystallography Open Database"}, "values": {"band_gap_by_r²SCANh_in_eV": 1.42}, "notes_on_the_results": {"notes": ["Band gap (r²SCANh): 1.42 eV, direct, at Γ. r²SCAN's own gap is 0.83 eV, and direct."]}, "run_times": {"this_calculation": ["r²SCANh single point (56 atoms, 4 k-points): 22 s on 32 vCPUs (AMD EPYC).", "r²SCANh single point with band energies (56 atoms, 4 k-points, bands at 3 k-points): 71 s on 32 vCPUs (AMD EPYC).", "Together these used 50 vCPU-minutes."]}}